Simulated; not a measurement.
{"step": "Ga–O + NH₃ → Ga–NH₂ + H–O", "site": "one of the stack's own Ga–O bonds", "place": "0.4 Å into the amorphous Al₂O₃ from interface 1, amorphous In₃GaZn₂O₈ under amorphous Al₂O₃", "stack": "amorphous Al₂O₃ on amorphous In₃GaZn₂O₈", "series": ["the reactions of one bond (at Ga11–O101, one of the stack's own Ga–O bonds) in a stack of amorphous Al₂O₃ on amorphous In₃GaZn₂O₈, by the reagent"], "model": "The clean cell has 270 atoms and is 11.0 × 11.0 Å in the plane. It repeats 15 Å of amorphous In₃GaZn₂O₈ and 12 Å of amorphous Al₂O₃, with no vacuum. The periodic stack has 15 Å of amorphous In₃GaZn₂O₈ and 12 Å of amorphous Al₂O₃, with two abrupt interfaces and no hydrogen. Both glasses were melted and quenched together, with walls to keep their cations from mixing, on the learned potential NEP89, and then annealed on the learned potential PET-MAD, while a restraint kept the layers from polarising along the normal. This one was chosen from 8 that r²SCAN relaxed, by their energies, gaps, built-in fields and odd coordinations. It was quenched as InGaZnO₄, and In then replaced half of the Ga, evenly in depth and on the sites with more neighbours. r²SCAN aged it by keeping whichever of 882 local disturbances lowered it, and relaxed its atoms and its period at a fixed area. The glass rearranged on that replacement, with atoms moving by up to 2.1 Å, so a site may have other neighbours than in the InGaZnO₄ stack. It is one model of many possible local structures.", "method": "Plane-wave PAW DFT in our DFT code, with waves that fade out about a cutoff of 510 eV and end at 561, the one k-point (¼, ¼, ¼) and 0.01 eV of Gaussian smearing. A model of springs sketched routes for this step, with its possible partners and the sides from which they meet. PET-MAD and another learned potential followed those, and proposed 3 routes. The meta-GGA r²SCAN took a single point at each one's top, and relaxed the ends of each, with all atoms free in a fixed lattice. It ran a climbing-image nudged elastic band of five inner images on 1 of them. That path dipped under an end, so it was run again from the dip. The values in the screened hybrid HSE06, the double range-separated hybrid HISS, r²SCAN+rVV10 and the GGA RPBE are single points on r²SCAN's structures. The periodic images of each stage's fitted dipole are removed by this study's own model of layered dielectrics. Every functional's start, top and end were solved with a search for lower electronic states. This is one step at one site of one model, and another mechanism can be lower. The energies have no vibrations, tunnelling or temperature.", "known_errors": "Against 10 measured activation energies of H₂'s reaction with dangling bonds and of the H's loss, with zero-point terms, HSE06 was 0.35 eV off on average (16% of their size). That missed our marks, but beat predicting no change between like cases. The others' mean misses were: HISS 0.36 eV (17%), r²SCAN 0.39 eV (18%). At the Si and Ge of a channel, its barriers counted from H₂ in the gas were on average 0.33 eV too low (21%), and its energies to free an H atom 0.48 eV too high (18%). Some of the measured barriers count from H₂ dissolved in the oxide, which could move that first error by 0.1 eV (6%) either way. Those are all in Si, SiGe, SiC or SiO₂, and no other material's, passivant's or step's energy was checked. In 162 cases drawn at random, a wider search from another seed found a top over 0.1 eV lower in r²SCAN for 11, by up to 1.05 eV (65% of its barrier). In 124 cases, VASP's r²SCAN barrier on the same structures differed by 0.01 eV on average (0.9%).", "notes": ["In r²SCAN the program warned that the band's barrier is doubtful.", "In r²SCAN no point of the path is higher than its end, which stands for the top.", "HSE06 gave no path of its own. Its end relaxed to the start's bonds, or most of the way. The hybrids' values are single points on r²SCAN's path.", "In r²SCAN another route's end, with the products placed otherwise, lies 0.49 eV under this one's, so the barrier from there is that much higher."], "conventions": "The reaction energy is the end's less the start's. Each is this route's own local minimum, with the reactants or the products side by side, and their lowest form can lie well under it. Atoms keep their numbers in the clean stack, but for added ones and the site's own H, which follow those, and z runs across the layers. Each near atom is given in one periodic image, so a bond may cross the cell's edge. An IAO charge is an atom's charge in our DFT code's intrinsic atomic orbitals.", "bonds_in_r²SCAN": {"broken": ["Ga11–O101", "Ga11–O264", "Zn44–O104", "Zn47–O240", "O134–Al171", "N271–H274"], "formed": ["Ga18–N271", "Zn44–O264", "O101–H274", "O134–Al179"]}, "barrier_eV": {"HSE06": 1.56, "HISS": 1.6, "r²SCAN": 1.5, "r²SCAN+rVV10": 1.48, "RPBE": 1.54}, "reverse_barrier_eV": {"HSE06": 0.0, "HISS": 0.0, "r²SCAN": 0.0, "r²SCAN+rVV10": 0.0, "RPBE": 0.0}, "reaction_energy_eV": {"HSE06": 1.56, "HISS": 1.6, "r²SCAN": 1.5, "r²SCAN+rVV10": 1.48, "RPBE": 1.54}, "eV over the neutral site alone and NH₃ in the gas": {"start": {"HSE06": 0.4, "HISS": 0.22, "r²SCAN": 0.14, "r²SCAN+rVV10": -0.18, "RPBE": 1.32}, "top": {"HSE06": 1.96, "HISS": 1.83, "r²SCAN": 1.64, "r²SCAN+rVV10": 1.31, "RPBE": 2.86}, "end": {"HSE06": 1.96, "HISS": 1.83, "r²SCAN": 1.64, "r²SCAN+rVV10": 1.31, "RPBE": 2.86}}, "agreement_of_the_functionals": {"spread_of_the_barrier": "0.12 eV, or 8% of HSE06's barrier", "all_give_the_reaction_energy_one_sign": true}, "paths": {"r²SCAN": {"distance_along_it_angstrom": [0.0, 0.96, 1.67, 2.49, 3.45, 4.21, 4.99], "uncorrected_energy_eV": [0.0, 0.05, 0.07, 0.13, 0.65, 1.4, 1.5], "lengths_angstrom": {"Ga11–O101": [2.01, 2.0, 2.0, 2.03, 2.59, 2.79, 2.61], "Ga11–O264": [2.22, 2.5, 2.69, 2.88, 3.16, 3.28, 3.2], "Ga11–N271": [2.04, 2.04, 2.05, 2.03, 1.97, 1.89, 1.89], "Ga18–N271": [3.52, 3.34, 3.22, 3.11, 3.04, 2.59, 2.14], "Zn44–O104": [2.16, 2.45, 2.66, 2.77, 2.83, 2.8, 2.74], "Zn44–O264": [2.65, 2.27, 2.1, 2.03, 1.99, 2.0, 2.03], "Zn47–O240": [2.19, 2.37, 2.62, 2.89, 2.98, 2.98, 2.97], "O101–H274": [2.6, 2.37, 2.27, 2.17, 1.66, 1.03, 0.97], "O134–Al171": [2.06, 2.14, 2.28, 2.56, 2.62, 2.6, 2.54], "O134–Al179": [2.59, 2.43, 2.25, 2.09, 2.02, 2.01, 2.03], "N271–H274": [1.02, 1.01, 1.01, 1.01, 1.03, 1.6, 2.37]}}}, "hydrogen's_vibrations_in_r²SCAN": {"moving_atoms_with_all_others_held": ["H274"], "harmonic_modes_per_cm": {"start": [1017, 1267, 3309], "top": [456, 1076, 3503], "end": [456, 1076, 3503]}, "zero_point_energy_to_add_eV": {"barrier": {"H": -0.035, "D": -0.024}, "reverse_barrier": {"H": 0.0, "D": 0.0}, "reaction_energy": {"H": -0.035, "D": -0.024}}}, "electrons_in_HSE06": {"gap of amorphous In₃GaZn₂O₈, eV": 2.26, "start": {"iao_charges": {"N271": -0.68, "H272": 0.31, "H273": 0.3, "H274": 0.31, "Ga11": 1.08, "O101": -0.89}}, "top": {"iao_charges": {"N271": -0.79, "H272": 0.3, "H273": 0.28, "H274": 0.4, "Ga11": 1.06, "O101": -0.75}}, "end": {"iao_charges": {"N271": -0.79, "H272": 0.3, "H273": 0.28, "H274": 0.4, "Ga11": 1.06, "O101": -0.75}}}, "ends_in_r²SCAN": {"start": [{"atom": "N271", "bonds_angstrom": {"H272": 1.016, "H274": 1.019, "H273": 1.021, "Ga11": 2.041}, "bond_angles_degrees": [100.5, 104.9, 108.6, 110.1, 114.5, 117.4]}, {"atom": "H272", "bonds_angstrom": {"N271": 1.016}}, {"atom": "H273", "bonds_angstrom": {"N271": 1.021}}, {"atom": "H274", "bonds_angstrom": {"N271": 1.019}}, {"atom": "Ga11", "bonds_angstrom": {"O193": 1.878, "O216": 1.952, "O106": 1.958, "O101": 2.012, "N271": 2.041, "O264": 2.215}}, {"atom": "O101", "bonds_angstrom": {"Al178": 1.74, "Al164": 1.75, "Ga11": 2.012}, "bond_angles_degrees": [95.8, 119.8, 144.2]}], "end": [{"atom": "N271", "bonds_angstrom": {"H273": 1.011, "H272": 1.018, "Ga11": 1.895, "Ga18": 2.14}, "bond_angles_degrees": [98.3, 101.7, 107.4, 113.4, 113.5, 120.0]}, {"atom": "H272", "bonds_angstrom": {"N271": 1.018}}, {"atom": "H273", "bonds_angstrom": {"N271": 1.011}}, {"atom": "H274", "bonds_angstrom": {"O101": 0.975}}, {"atom": "Ga11", "bonds_angstrom": {"O193": 1.837, "O216": 1.886, "N271": 1.895, "O106": 1.901}, "bond_angles_degrees": [83.1, 91.3, 99.0, 101.0, 139.1, 158.7]}, {"atom": "O101", "bonds_angstrom": {"H274": 0.975, "Al178": 1.844, "Al164": 1.872}, "bond_angles_degrees": [100.1, 106.1, 141.2]}]}, "near_atoms_in_r²SCAN_angstrom": {"start": {"H274": [-0.19, -0.98, -1.04], "O101": [1.33, 0.49, 0.47], "H272": [-0.92, 0.43, -0.78], "Al164": [0.41, 1.75, 1.26], "Al178": [2.1, -1.05, 0.7], "H273": [-0.77, -0.1, -2.34], "O61": [-2.09, -0.05, 1.02], "N271": [-0.31, -0.04, -1.43], "O240": [-1.13, 2.35, 0.49], "Ga11": [1.64, 0.57, -1.52], "O264": [2.2, -1.5, -0.99], "O137": [-0.05, 0.94, 2.73], "Al168": [-2.42, -1.65, 0.39], "O259": [-1.14, -2.76, -0.15], "O83": [-2.92, -1.25, -1.33], "Al172": [-2.94, 1.47, 0.76], "O215": [1.51, 3.11, 1.52], "O106": [3.48, 1.22, -1.33], "O193": [1.55, -0.06, -3.29], "O204": [-3.19, 1.67, -1.05], "Zn44": [1.51, -1.88, -3.52], "O216": [1.34, 2.5, -1.57], "In12": [-1.78, -2.77, -2.24], "Ga8": [-3.4, 0.28, -2.25], "Zn47": [-0.4, 3.21, -1.38], "O253": [-2.11, 0.24, -3.56], "Ga18": [-1.3, 1.77, -4.28], "O74": [-0.49, -2.66, -3.88], "O246": [-1.34, 3.03, -2.96], "Al179": [3.06, 2.94, -1.53], "Al171": [-5.4, 2.51, 1.43], "O134": [5.4, 3.26, -0.48], "O104": [1.87, -2.1, -5.64]}, "top, those over 0.1 Å from the start": {"H274": [0.0, 0.0, 0.0], "O101": [0.85, 0.33, 0.34], "H272": [-0.94, 1.31, -1.51], "Al164": [0.27, 1.83, 1.29], "Al178": [1.94, -1.15, 0.51], "H273": [-0.52, -0.09, -2.25], "N271": [-0.29, 0.89, -2.17], "O240": [-1.25, 2.36, 0.58], "Ga11": [1.57, 1.21, -2.01], "O264": [2.04, -1.8, -1.07], "O83": [-2.84, -1.18, -1.31], "O215": [1.56, 3.03, 1.4], "O106": [3.27, 1.39, -1.18], "O193": [1.95, -0.04, -3.3], "Zn44": [1.54, -1.83, -3.04], "O216": [1.53, 3.09, -1.81], "Zn47": [-0.21, 3.95, -1.7], "O253": [-2.32, 0.25, -3.62], "Ga18": [-1.13, 1.69, -3.97], "O74": [-0.37, -2.55, -3.76], "O246": [-1.34, 3.24, -2.95], "Al179": [3.37, 3.17, -1.54], "Al171": [-5.42, 2.42, 1.58], "O134": [5.24, 3.33, -0.77], "O104": [1.95, -2.0, -5.74]}, "end, those over 0.1 Å from the start": {"H274": [0.0, 0.0, 0.0], "O101": [0.85, 0.33, 0.34], "H272": [-0.94, 1.31, -1.51], "Al164": [0.27, 1.83, 1.29], "Al178": [1.94, -1.15, 0.51], "H273": [-0.52, -0.09, -2.25], "N271": [-0.29, 0.89, -2.17], "O240": [-1.25, 2.36, 0.58], "Ga11": [1.57, 1.21, -2.01], "O264": [2.04, -1.8, -1.07], "O83": [-2.84, -1.18, -1.31], "O215": [1.56, 3.03, 1.4], "O106": [3.27, 1.39, -1.18], "O193": [1.95, -0.04, -3.3], "Zn44": [1.54, -1.83, -3.04], "O216": [1.53, 3.09, -1.81], "Zn47": [-0.21, 3.95, -1.7], "O253": [-2.32, 0.25, -3.62], "Ga18": [-1.13, 1.69, -3.97], "O74": [-0.37, -2.55, -3.76], "O246": [-1.34, 3.24, -2.95], "Al179": [3.37, 3.17, -1.54], "Al171": [-5.42, 2.42, 1.58], "O134": [5.24, 3.33, -0.77], "O104": [1.95, -2.0, -5.74]}}, "run_times": ["r²SCAN relaxation in our DFT code (270 atoms): 64 s on 16 vCPUs (AMD EPYC).", "r²SCAN single point with a search for lower states in our DFT code, 3 runs (270 to 274 atoms): 129 to 285 s each on 16 vCPUs (AMD EPYC, Intel Xeon).", "sketches of the reaction's routes from a model of springs: 4 s on 2 vCPUs (AMD EPYC).", "searches for saddles and their ends with a learned potential, and not DFT (274 atoms): 52 s on one shared H100.", "r²SCAN single point in our DFT code, 3 runs (274 atoms): 49 to 68 s each on 16 vCPUs (AMD EPYC, Intel Xeon).", "r²SCAN relaxation of a reaction's end in our DFT code, 8 runs (274 atoms): 99 to 431 s each on 16 vCPUs (AMD EPYC, Intel Xeon).", "search of the reaction's routes with the learned potential PET-MAD (274 atoms): 1,549 s on 16 vCPUs (AMD EPYC).", "r²SCAN elastic band in our DFT code, 2 runs (274 atoms): 525 to 1,176 s each on 16 vCPUs (AMD EPYC, Intel Xeon).", "HSE06 relaxation in our DFT code (270 atoms): 32 s on one H200.", "HSE06 single point with a search for lower states in our DFT code (270 atoms): 598 s on 32 vCPUs (AMD EPYC).", "HSE06 relaxation of a reaction's end in our DFT code, 2 runs (274 atoms): 17 to 36 s each on one H200.", "HSE06 single point with a search for lower states in our DFT code, 2 runs (274 atoms): 36 s each on one H200.", "HSE06 single point with a search for lower states in our DFT code (270 atoms): 38 s on one H100.", "HISS single point with a search for lower states in our DFT code, 3 runs (270 to 274 atoms): 56 to 62 s each on one H200.", "RPBE single point with a search for lower states in our DFT code, 3 runs (270 to 274 atoms): 130 to 154 s each on 16 vCPUs (AMD EPYC, Intel Xeon).", "r²SCAN+rVV10 single point with a search for lower states in our DFT code, 3 runs (270 to 274 atoms): 118 to 257 s each on 16 vCPUs (AMD EPYC, Intel Xeon).", "r²SCAN displacements of hydrogen in our DFT code, 2 runs (274 atoms): 217 to 336 s each on 16 vCPUs (Intel Xeon)."]}